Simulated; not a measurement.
{"fragment": "SiClCH3", "formula": "SiCH3Cl", "face": "Mo(110)", "about": "Part of a network of reactions for the thermal atomic layer deposition of Mo on itself. The slab was cut from the crystal at rev-vdW-DF2's lattice (a = 3.149 Å), and is 6.7 Å thick, with its lowest 50% of atoms held. In rev-vdW-DF2's tests of this slab with Cl, CO and an adatom, a finer k-mesh than the energies' moved an energy of adsorption by up to 0.03 eV (1.5%), a wider cell (where the site was the same) by 0.02 eV (0.8%), and more held layers by 0.02 eV (0.9%), where the percentages are of those energies' mean size. ", "method": "Plane-wave PAW DFT. rev-vdW-DF2 made the structures and vibrations, from starts that learned potentials proposed, and r²SCAN+rVV10, optB88-vdW and RPBE are single points on those structures. optB88-vdW is close kin to rev-vdW-DF2, so their agreement shows little, and RPBE has no dispersion, so it binds large fragments too weakly. A star marks what is adsorbed. Each fragment is alone in its cell on a clean face, where a film that grows is crowded and rough. Energies are electronic, with no zero-point energy unless they say so. The slab is Mo64, with its lowest 32 atoms held, in a cell of 1.12 nm² by 22.5 Å, with a dipole correction. Its k-mesh is 2×2 shifted for structures and 3×3 for energies, which are extrapolated from a Gaussian smearing of 0.2 eV. Each energy had a search for lower electronic states. rev-vdW-DF2's also tested for a magnet, and the other methods have spin only where it found one. Free molecules and solids were relaxed in rev-vdW-DF2 too, in cells and meshes of their own, and each method has one cutoff for them and the slab. Atoms count as bonded within 1.22 times the sum of their covalent radii plus 0.1 Å, and hollows of different stacking aren't told apart. Wavenumbers are with the slab held still, so by the reduced mass the stretch of a bond to one of its atoms is too low, by up to about half where that atom is much the lighter.", "search": "The learned potential PET-MAD relaxed 112 starts, which were made by docking it at random sites. It then tried 64 changes to the lowest. Another learned potential relaxed 144 more starts. DFT relaxed 5 of the proposed structures.", "known_errors": ["Against 9 binding energies of H, O and small molecules on Ru, Rh and Ir, derived from measurements, the mean absolute error was 0.33 eV (29% of the mean size) in rev-vdW-DF2, 0.49 (43%) in r²SCAN+rVV10, 0.33 (29%) in optB88-vdW and 0.29 (25%) in RPBE. In rev-vdW-DF2, all of them were too strong. RPBE's error is mostly that of NH₃ and two alkanes, which it binds too weakly or not at all. In rev-vdW-DF2, 7 differences between them of over 0.2 eV (0.61 on average) were 25% off, and 100% had the right sign. So rev-vdW-DF2 missed our pass mark (0.2 eV and 25%, with differences under 50% off and 85% right in sign). Trends between faces are barely tested. No measured case had a halogen, a precursor or a large ligand, or was on Mo or a compound.", "A random 75 early fragments were searched again, about three times as hard and from another seed. In rev-vdW-DF2 that found a state over 0.1 eV lower (3% of a mean formation energy) in 6 of them, by at most 0.8 eV. The larger ones among them had had about 50 to 65 starts on PET-MAD, where later ones have 112."], "first_starts_that_became_something_else_on_PET-MAD": {"SiCH3* + Cl*": 108}, "formation_energy_eV": {"reaction": "CH4(g) + SiH4(g) + HCl(g) → SiClCH3* + 3 H2(g)", "rev-vdW-DF2": -1.84, "r²SCAN+rVV10": -1.98, "optB88-vdW": -1.78, "RPBE": -0.98, "range": "1.00 eV, 61% of their mean size (0.20 eV without RPBE)", "signs": "agree"}, "in_rev-vdW-DF2": {"bonded": "C to 1 Mo; Si to 3 Mo", "bonds_to_the_slab_Å": {"C1–Mo(s)": [2.68], "Si5–Mo(s)": [2.47, 2.66, 2.71]}, "own_bonds_Å": {"C1–H2": 1.1, "C1–H3": 1.13, "C1–H4": 1.1, "C1–Si5": 1.92, "Si5–Cl6": 2.11}, "bader_charge_e": -0.4, "bader_charges_e": {"C1": -0.74, "H2": 0.05, "H3": -0.03, "H4": 0.04, "Si5": 1.01, "Cl6": -0.74}, "work_function_eV": {"clean": 4.84, "with_it": 4.93}, "d_band_centre_of_the_bonded_atoms_when_clean_eV": -0.21, "largest_move_of_a_slab_atom_Å": 0.08, "wavenumbers_cm-1": "30 61 106 116 160 217 264 308 478 612 720 761 1269 1290 1397 2565 2955 3024", "poses_and_their_eV_above_it_on_the_structures_mesh": [["C to 1 Mo; Si to 3 Mo", 0.0], ["C to 1 Mo; H to 1 Mo; Si to 3 Mo; Cl to 1 Mo", 0.02]], "structure_Å": "C1 0.00 0.00 2.71; H2 0.82 -0.10 3.44; H3 0.32 0.85 2.03; H4 -0.91 0.38 3.21; Si5 -0.36 -1.74 1.99; Cl6 -0.20 -2.90 3.76; Mo(s) 0.39 -0.08 0.06; Mo(s) -1.50 -2.67 0.01; Mo(s) 1.28 -2.68 0.05"}, "doubts": ["Some of these results are doubtful; see the notes after them."], "notes_on_the_results": {"doubts": ["In DFT 1 of its 5 starts didn't stay whole, and the lowest of those became SiCH3* + Cl*, so this minimum may be a high and short-lived one, whose energy is no guide to how strongly the face binds it."]}, "run_times": ["a search for a fragment's poses with the learned potential PET-MAD (70 atoms): 373 s on 16 vCPUs (AMD EPYC).", "relaxations with a learned potential, and not DFT (70 atoms): 24 s on one shared H100.", "rev-vdW-DF2 relaxation of a slab, 6 runs (64 to 70 atoms): 29 to 618 s each on 16 vCPUs (AMD EPYC, Intel Xeon).", "rev-vdW-DF2 single point on a slab, with a search for lower electronic states, 4 runs (64 to 70 atoms): 19 to 424 s each on 16 vCPUs (AMD EPYC, Intel Xeon).", "r²SCAN+rVV10 single point on a slab, with a search for lower electronic states, 2 runs (64 to 70 atoms): 123 to 140 s each on 16 vCPUs (AMD EPYC).", "optB88-vdW single point on a slab, with a search for lower electronic states, 2 runs (64 to 70 atoms): 37 to 164 s each on 16 vCPUs (AMD EPYC, Intel Xeon).", "RPBE single point on a slab, with a search for lower electronic states, 2 runs (64 to 70 atoms): 32 to 115 s each on 16 vCPUs (AMD EPYC, Intel Xeon).", "rev-vdW-DF2 force constants of an adsorbate by finite differences in the DFT code (70 atoms): 593 s on 16 vCPUs (AMD EPYC)."]}